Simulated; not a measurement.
{"formula": "Cu3CrSe4", "space_group": "P-43m", "property": "Raman spectrum", "method": {"name": "harmonic modes at Γ, from force constants by displacements in r²SCAN", "program": "The DFT code, with our own scripts for the modes and their symmetries", "known_error": "In our tests on 8 metals, half of 23 measured Raman lines were met within 2.1%, but three were 13 to 15% off."}, "notes": ["Only a few kinds of bond are examined in naming a mode's motion, so it may also stretch others.", "The lines' areas aren't calculated.", "Scattering by magnons is left out.", "The k-points can move a metal's low modes far: in our tests a denser mesh raised one by half in one metal, and made a large imaginary one real in another.", "The remaining notes are on the crystal's structure and ground state.", "Without a U, r²SCAN can turn an insulating sulfide or selenide with moments into a metal, as r²SCAN did GaV₄S₈ in our tests, though most such metals had no gap in HSE06 either.", "r²SCAN can give a metal moments that are too large, or that the real one lacks, and can choose the wrong order."], "caution": "Some of these results are doubtful; see the notes after them.", "values": {"lines_allowed_by_symmetry": 6, "strongest_line_cm-1": null, "strongest_line_percent_of_area": null, "strongest_line_efficiency_1e-9_per_cm_per_sr": null, "total_efficiency_1e-9_per_cm_per_sr": null, "lines": [{"frequency_cm-1": 128, "symmetry": "T2", "kinetic_energy_and_motion": "Se 62%, Cu 31%"}, {"frequency_cm-1": 157, "symmetry": "T2", "kinetic_energy_and_motion": "Cu 79%, Cr 15%; stretches Cu–Se"}, {"frequency_cm-1": 185, "symmetry": "E", "kinetic_energy_and_motion": "Se 100%"}, {"frequency_cm-1": 208, "symmetry": "A1", "kinetic_energy_and_motion": "Se 100%"}, {"frequency_cm-1": 209, "symmetry": "T2", "kinetic_energy_and_motion": "Cu 52%, Se 48%; stretches Cu–Se"}, {"frequency_cm-1": 323, "symmetry": "T2", "kinetic_energy_and_motion": "Cr 68%, Se 27%; stretches Cr–Se"}], "optical_modes_by_where_symmetry_allows_them": {"Raman": "A1 + E", "Raman and infrared": "4T2", "neither Raman nor infrared": "2T1"}}, "structure": {"cell": {"a": 5.595}, "sites": [["Cu", "3c", 0, 0.5, 0.5], ["Cr", "1b", 0.5, 0.5, 0.5], ["Se", "4e", 0.2587, 0.2587, 0.2587]], "relaxed_in": "r²SCAN", "starting_structure": "a calculated one, made by putting other elements into a structure from the Materials Project or the Crystallography Open Database and relaxing it with the learned potential PET-OMat"}, "ground_state": {"method": "r²SCAN", "program": "dft", "energy_above_hull_meV_per_atom": 45, "magnetic_order": "ferromagnetic"}, "notes_on_the_results": {"notes": ["In r²SCAN the crystal has no gap, so any laser would be in resonance.", "A separate calculation of its harmonic spectrum, by frozen waves, found no imaginary mode at its own wavevectors."]}, "run_times": {"this_property": ["r²SCAN finite-difference Γ-point phonons with their ground state (8 atoms, 500 k-points, spin-polarised): 4.4 min on 16 vCPUs (Intel Xeon)."]}}